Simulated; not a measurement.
{"formula": "LaRhPN", "space_group": "P4/nmm", "property": "Bader charges", "method": {"name": "r²SCAN, with Bader's analysis of the density", "program": "our DFT code", "known_error": "In our tests on over 100 crystals, our DFT code's and VASP's mean charges of an element differed by 0.01 e in the median, and by about 0.3 e at most, in perchlorates, where our DFT code's match a calculation with all the electrons."}, "notes": ["A Bader charge is not an oxidation state: in a salt it's usually smaller, and in an alloy it also counts how the atoms share the space.", "Our own script averages the atoms' charges, and gives any maximum of the density on a bond between two like atoms of a non-metal or metalloid to those atoms.", "Electrons between the atoms, as in an electride, count as an atom's unless the density has a maximum there."], "values": {"mean_charges_e": {"La": 1.73, "Rh": -0.31, "P": 0.56, "N": -1.98}, "mean_basin_volumes_Å3": {"La": 20.0, "Rh": 16.0, "P": 11.8, "N": 15.4}}, "structure": {"origin_choice": 2, "cell": {"a": 3.92, "c": 8.229}, "sites": [["La", "2c", 0.25, 0.25, 0.3369], ["Rh", "2a", 0.75, 0.25, 0], ["P", "2c", 0.25, 0.25, 0.8417], ["N", "2c", 0.25, 0.25, 0.6369]], "relaxed_in": "r²SCAN", "starting_structure": "a calculated one from the Alexandria database"}, "ground_state": {"method": "r²SCAN", "program": "our DFT code", "energy_above_hull_meV_per_atom": 0, "magnetic_order": "none"}, "run_times": {"this_property": ["Our DFT code, r²SCAN single point with Bader charges (8 atoms, 648 k-points): 17 s on 4 vCPUs (AMD EPYC)."]}}